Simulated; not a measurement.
{"series": "Loss of an alkene from X in BaX2, in the gas", "what_changes": "the ligand X", "about": "These values are gathered from the members' own records, and the series may have further members that aren't given here. A pair of members is compared in the methods that have both. The methods disagree on it if two put it in opposite orders, each by more than any stated margin, and it's otherwise too close to tell if one is within that margin. Signs are counted likewise. A percentage is null where the mean size is within the margin. Agreement between methods doesn't show that they're right.", "quantities": [{"quantity": "the reaction's enthalpy at 298 K, in kJ/mol", "methods_and_checks": ["Single points, in Gaussian bases, on PBE0-D3(BJ) structures, with shared vibrational and spin–orbit terms. CCSD(T) is in a triple-zeta basis, with MP2's correction to quadruple zeta. A member may never have been made. The check that follows covers only the members that are marked as within it. On 16 measured enthalpies of reductive elimination (of H2, CH4, SiH4 or a halogen, mostly from groups 13 and 14), ωB97M-V is off by a mean of 11 kJ/mol (3.7%), and passes the marks that were set beforehand."], "members": [{"member": "Ba(NEtMe)2 (X = NEtMe, ethylmethylamido)", "ωB97M-V": 83.5, "PBE0-D3(BJ)": 97.7, "r²SCAN-D4": 88.6, "ωB97M(2)": 86.8, "CCSD(T)": 81.7}, {"member": "Ba(NEt2)2 (X = NEt2, diethylamido)", "ωB97M-V": 79.8, "PBE0-D3(BJ)": 94.8, "r²SCAN-D4": 86.0, "ωB97M(2)": 82.2, "CCSD(T)": 77.4}, {"member": "Ba(OEt)2 (X = OEt, ethoxo)", "ωB97M-V": 55.5, "PBE0-D3(BJ)": 72.0, "r²SCAN-D4": 65.1, "ωB97M(2)": 57.5, "CCSD(T)": 52.0}, {"member": "Ba(OiPr)2 (X = OiPr, isopropoxo)", "ωB97M-V": 61.1, "PBE0-D3(BJ)": 73.2, "r²SCAN-D4": 68.2, "ωB97M(2)": 64.1, "CCSD(T)": 60.0}, {"member": "Ba(OtBu)2 (X = OtBu, tert-butoxo)", "ωB97M-V": 63.5, "PBE0-D3(BJ)": 71.1, "r²SCAN-D4": 68.0, "ωB97M(2)": 67.4, "CCSD(T)": 64.5}], "agreement": {"margin": 4.0, "all methods": {"on_each_member's_sign": {"agree": 5, "disagree": 0}, "on_each_pair's_order": {"agree": 6, "disagree": 0, "too_close_to_tell": 4}}, "PBE0-D3(BJ) against ωB97M-V": {"on_each_member's_sign": {"agree": 5, "disagree": 0}, "on_each_pair's_order": {"agree": 6, "disagree": 0, "too_close_to_tell": 4}, "mean_difference": 13.1, "mean_absolute_difference_as_percent_of_the_mean_size": 19.0, "mean_absolute_difference_in_changes_between_members_as_percent_of_their_mean_size": 27.7}, "r²SCAN-D4 against ωB97M-V": {"on_each_member's_sign": {"agree": 5, "disagree": 0}, "on_each_pair's_order": {"agree": 6, "disagree": 0, "too_close_to_tell": 4}, "mean_difference": 6.5, "mean_absolute_difference_as_percent_of_the_mean_size": 9.5, "mean_absolute_difference_in_changes_between_members_as_percent_of_their_mean_size": 16.3}, "ωB97M(2) against ωB97M-V": {"on_each_member's_sign": {"agree": 5, "disagree": 0}, "on_each_pair's_order": {"agree": 8, "disagree": 0, "too_close_to_tell": 2}, "mean_difference": 2.92, "mean_absolute_difference_as_percent_of_the_mean_size": 4.3, "mean_absolute_difference_in_changes_between_members_as_percent_of_their_mean_size": 6.3}, "CCSD(T) against ωB97M-V": {"on_each_member's_sign": {"agree": 5, "disagree": 0}, "on_each_pair's_order": {"agree": 8, "disagree": 0, "too_close_to_tell": 2}, "mean_difference": -1.56, "mean_absolute_difference_as_percent_of_the_mean_size": 2.9, "mean_absolute_difference_in_changes_between_members_as_percent_of_their_mean_size": 13.8}}}, {"quantity": "the saddle point's enthalpy over the separate reactants at 298 K, in kJ/mol", "methods_and_checks": ["Single points, in Gaussian bases, on PBE0-D3(BJ) structures, with shared vibrational and spin–orbit terms. CCSD(T) is in a triple-zeta basis, with MP2's correction to quadruple zeta. A member may never have been made. The check that follows covers only the members that are marked as within it. A check on 9 measured activation energies (of β-hydride elimination from alkyls of B, Al and Ga, and of the decay of SiH4, Si2H6 and GeH4) missed its marks, as only 5 gave a saddle in PBE0. With ωB97M-V added for such saddles, 9 of the same cases give one, and ωB97M-V is off by a mean of 10 kJ/mol (6.3%), and most on Si2H6, whose saddle lies under its products. Its changes between like molecules are 83% off, and too few are clear for a verdict."], "members": [{"member": "Ba(OEt)2 (X = OEt, ethoxo)", "ωB97M-V": 247.5, "PBE0-D3(BJ)": 246.6, "r²SCAN-D4": 244.0, "ωB97M(2)": 250.5, "CCSD(T)": 249.0}, {"member": "Ba(OiPr)2 (X = OiPr, isopropoxo)", "ωB97M-V": 250.7, "PBE0-D3(BJ)": 249.5, "r²SCAN-D4": 247.5, "ωB97M(2)": 254.9, "CCSD(T)": 253.9}, {"member": "Ba(OtBu)2 (X = OtBu, tert-butoxo)", "ωB97M-V": 252.6, "PBE0-D3(BJ)": 250.8, "r²SCAN-D4": 247.8, "ωB97M(2)": 257.3, "CCSD(T)": 256.2}], "agreement": {"margin": 4.0, "all methods": {"on_each_member's_sign": {"agree": 3, "disagree": 0}, "on_each_pair's_order": {"agree": 0, "disagree": 0, "too_close_to_tell": 3}}, "PBE0-D3(BJ) against ωB97M-V": {"on_each_member's_sign": {"agree": 3, "disagree": 0}, "on_each_pair's_order": {"agree": 1, "disagree": 0, "too_close_to_tell": 2}, "mean_difference": -1.3, "mean_absolute_difference_as_percent_of_the_mean_size": 0.5, "mean_absolute_difference_in_changes_between_members_as_percent_of_their_mean_size": null}, "r²SCAN-D4 against ωB97M-V": {"on_each_member's_sign": {"agree": 3, "disagree": 0}, "on_each_pair's_order": {"agree": 0, "disagree": 0, "too_close_to_tell": 3}, "mean_difference": -3.83, "mean_absolute_difference_as_percent_of_the_mean_size": 1.5, "mean_absolute_difference_in_changes_between_members_as_percent_of_their_mean_size": null}, "ωB97M(2) against ωB97M-V": {"on_each_member's_sign": {"agree": 3, "disagree": 0}, "on_each_pair's_order": {"agree": 1, "disagree": 0, "too_close_to_tell": 2}, "mean_difference": 3.97, "mean_absolute_difference_as_percent_of_the_mean_size": 1.6, "mean_absolute_difference_in_changes_between_members_as_percent_of_their_mean_size": null}, "CCSD(T) against ωB97M-V": {"on_each_member's_sign": {"agree": 3, "disagree": 0}, "on_each_pair's_order": {"agree": 1, "disagree": 0, "too_close_to_tell": 2}, "mean_difference": 2.77, "mean_absolute_difference_as_percent_of_the_mean_size": 1.1, "mean_absolute_difference_in_changes_between_members_as_percent_of_their_mean_size": null}}}]}